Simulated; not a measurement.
{"formula": "Cs2PdRh2S4", "space_group": "Fmmm", "property": "refractive index and optical absorption", "method": {"name": "r²SCAN+rVV10 by independent particles, moved to HSE06's gap, without excitons, local fields, phonons or spin–orbit coupling", "program": "dft", "known_error": "We have no test on magnets, and in our tests on 54 other crystals with direct gaps over 1.2 eV, it missed the refractive index measured below the gap by 3% on average."}, "notes": ["The onsets share the error of HSE06's gap. In our one test on a magnet of a 4d or 5d metal HSE06's gap was about 2 eV wider than the measured one, and in 44 magnetic insulators of 3d metals it missed by 0.7 eV on average.", "The remaining notes are on the crystal's structure and ground state.", "r²SCAN+rVV10 can choose the wrong magnetic order, or give one to a crystal that really has none."], "caution": "Some of these results are doubtful; see the notes after them.", "structure": {"cell": {"a": 6.044, "b": 10.585, "c": 14.293}, "sites": [["Cs", "8i", 0, 0, 0.3379], ["Pd", "4a", 0, 0, 0], ["Rh", "8e", 0.25, 0.25, 0], ["S", "16m", 0, 0.1674, 0.1085]], "relaxed_in": "r²SCAN+rVV10", "starting_structure": "a calculated one from the Open Quantum Materials Database"}, "values": {"refractive_index_at_long_wavelengths": 2.83, "electronic_permittivity": 8.03, "refractive_index_at_589_nm": 2.82, "refractive_index_at_589_nm_by_polarisation": {"along a": 2.91, "along b": 2.95, "along c": 2.59}, "birefringence_at_long_wavelengths": 0.849, "birefringence_at_589_nm": 0.36, "abbe_number": null, "onset_of_direct_absorption_at_1_per_μm_eV": 1.29, "onset_above_band_gap_eV": 0.02, "onset_of_direct_absorption_at_10_per_μm_eV": 1.31, "direct_absorption_at_589_nm_per_μm": 1.1, "efficiency_of_an_ideal_solar_cell_0.5_μm_thick_by_direct_absorption_percent": 31.2}, "ground_state": {"method": "r²SCAN+rVV10", "program": "dft", "energy_above_hull_meV_per_atom": 28, "magnetic_order": "antiferromagnetic", "kind_of_order_is_decided_in_this_method": false}, "notes_on_the_results": {"notes": ["Every transition is moved up by 1.04 eV, which makes the least direct gap 1.29 eV, as in HSE06. The band gap in HSE06 is 1.26 eV, and without phonons nothing is absorbed between the two.", "The transition across r²SCAN+rVV10's least direct gap is weak: its Kane energy 2|p|²/m is 0.03 eV, as a mean over polarisations (0.01 along a, 0.08 along b and 0.00 along c). The first transition at that point whose mean Kane energy is 1 eV or more lies 2.34 eV higher. But absorption is strong just above that gap, so the transition across the least direct gap doesn't describe the edge.", "Some polarisation reaches 1 per μm at 1.29 eV, and at 1.91 eV all of them do, a spread of 0.62 eV. By axis, it is first reached at 1.29 eV along a, 1.29 eV along b and 1.81 eV along c.", "Up to 8 eV, the mean ε₂, smoothed by 0.1 eV, has 5 peaks, of which the lowest in energy and the most prominent are 9.5 at 1.4 eV, 9.0 at 4.0 eV, 5.5 at 5.3 eV and 5.9 at 6.3 eV.", "Light of 589 nm lies above the direct gap, so the index there is the real part of a complex one, which we haven't tested and which can change fast with the wavelength. The mean index rises by 0.1392 from 656 to 486 nm, for an Abbe number of 13.2, which doesn't count, since the crystal absorbs at or near those wavelengths.", "Sunlight (AM1.5G) offers 37.0 mA/cm² above the band gap of 1.26 eV, of which a film 500 nm thick on a mirror, with no reflection at its front, absorbs 35.1. With only the radiative loss of a perfect absorber with that gap, a film's efficiency would be 31.2%. That is as uncertain as the absorption near the edge.", "The shift exceeds the gap that it corrects, so the strength of the absorption near the edge is uncertain. Where that absorption is strong, the index is uncertain too, even at long wavelengths. In a magnet one shift for all transitions is crude, and those within an ion's own shell, which colour many such crystals, are missing.", "HSE06 can hold up moments and open a false gap in a compound of a 4d or 5d metal that is really a metal, as many ruthenates and molybdates are.", "The remaining notes are on the crystal's structure and ground state.", "The magnetic order is undecided, since the lowest states are too close to rank with confidence.", "Calculated moments can open a gap as narrow as this crystal's in one that is really a metal, as r²SCAN's do in TaSe₂, though a real gap may also be wider.", "The ground state leaves out spin–orbit coupling, which is strong on Rh, and can change or remove the moments, and with them the order and any gap."]}, "run_times": {"this_property": ["HSE06 single point with band energies (18 atoms, 24 k-points, bands at 5 k-points, spin-polarised): 35 s on 16 vCPUs (AMD EPYC).", "r²SCAN+rVV10 single point with independent-particle optics (18 atoms, 108 k-points, 207 bands, k·p interpolation between the k-points, spin-polarised): 85 s on 16 vCPUs (Intel Xeon).", "r²SCAN+rVV10 single point with independent-particle optics (18 atoms, 108 k-points, 1 k-point for the optics, 53 empty bands, spin-polarised): 28 s on 16 vCPUs (Intel Xeon).", "Together these used 39 vCPU-minutes."]}}